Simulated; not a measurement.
{"about": "The threshold displacement energy is the least kinetic energy that one atom of a crystal has to be given for a defect to be left behind. It decides which ions and electrons damage the crystal in plasma etching, ion implantation and electron microscopy, and it depends strongly on the direction of the kick.", "case": "Mo, bonded to 6 S, in MoS2 (2H structure), kicked in one direction (random direction 1, along [−0.32 1 −0.68 −0.47], 16° from pointing at a bonded neighbour)", "series": ["Displacing Mo, bonded to 6 S, in MoS2 (2H structure), as the kick's direction (indexed in hexagonal axes) changes", "Displacing an atom A, bonded to 6 X, in crystals AX2 of the 2H structure, with the kick's direction fixed (random direction 1, along [−0.32 1 −0.68 −0.47], 16° from pointing at a bonded neighbour), as the crystal changes"], "method": "Born–Oppenheimer molecular dynamics in r²SCAN, in VASP (plane waves to 300 eV, the PAW files Mo_pv, S, the Γ point alone, no spin, and Gaussian smearing of 0.1 eV), in a cell of 150 atoms at the lattice constants of r²SCAN+rVV10. One atom of the relaxed crystal is given the kick, and our own velocity Verlet integrator moves the atoms on VASP's forces. Friction on the half of the atoms that lie farthest from the kick stands in for the rest of the crystal. A trajectory ends once every atom is back on a site of its own element, though not necessarily its first one, or once the damage has stopped changing. What is left is then relaxed, and counts as damage if an atom is still out of place and the cell lies over 0.5 eV above the perfect one. The kick is raised in strides of 20%, or more while no atom gets far, and the first stride that leaves damage is halved. Where an atom first went over 1.8 bonds and came back, at under two thirds of the threshold, the kicks 9.5% on either side are tried too. This is the bulk crystal, in which the next layer stops an atom that would leave a monolayer.", "limits": "The nuclei are classical and start at rest, with no thermal or zero-point motion, which would blur the threshold. The electrons stay in their lowest state without spin, so excited states and doping play no part. The cell as a whole is neutral, though a vacancy and an interstitial in it can take opposite charges. Damage counts as lasting if it's still there at the end, however small the barrier to its healing, so much of it may not survive at room temperature. A stronger kick doesn't always leave more damage, and a narrow window of damage can be missed between the kicks that were tried, or below them.", "tests_of_the_method": "The cell's size, the friction and the rules for ending a trajectory were tested without DFT, on 180 thresholds in eight classical models of Si, diamond, SiC, GaN, CdTe, quartz and MgO, against longer runs in cells of about 4,000 atoms with no friction, and with the damage relaxed in both. Of the thresholds for any damage, 60% were the same and 86% within 20%, but 8% differed by over a factor of 1.5, and those for a vacancy and an interstitial did about as well. In the same models a search in steps of 9.5% found a lower window of damage in a tenth of the cases, a median 30% lower. The PAW files' errors at short range are from two free atoms' energy in r²SCAN, in VASP at 400 eV, less that with all electrons, in PySCF. Of 24 relaxed vacancy–interstitial pairs that were drawn at random (in Al2O3, AlN, GaAs, Ge, MgO, Si3N4, SiC, SiGe, SiO2), and run for 0.5 ps at about 250 K, 24 lasted. ", "lab_check": "In crystals of this sort these thresholds haven't been checked against measurements. In oxides, the same method's least thresholds for O came out 60% and 72% under two measured ones.", "crystal_in_r²SCAN": {"name": "MoS2 (2H structure)", "axes_in_which_directions_are_indexed_Å": {"a": [3.173, 0.0, 0.0], "b": [-1.587, 2.748, 0.0], "c": [0.0, 0.0, 12.435]}, "volume_per_atom_Å³": 18.07, "masses_Da": {"Mo": 95.95, "S": 32.06}, "shortest_distance_between_the_supercell's_images_Å": 15.0, "the_struck_atom's_bonds_Å": {"S": [2.4, 2.4, 2.4, 2.4, 2.4, 2.4]}, "note": "The cell, and so its axes and volume, are r²SCAN+rVV10's.", "the_struck_atom's_Bader_charge": 1.22, "mean_Bader_charges": {"Mo": 1.22, "S": -0.61}}, "direction": {"name": "random direction 1, along [−0.32 1 −0.68 −0.47], 16° from pointing at a bonded neighbour", "unit_vector": [-0.203, 0.604, -0.771], "atoms_near_its_line": [{"element": "S", "ahead_Å": 0.32, "aside_Å": 2.38}, {"element": "S", "ahead_Å": 0.97, "aside_Å": 2.2}, {"element": "S", "ahead_Å": 2.3, "aside_Å": 0.68}]}, "threshold_displacement_energy_in_r²SCAN": {"for_any_lasting_damage": {"eV": 21.6, "between_eV": [20.6, 22.6]}, "for_a_vacancy_and_an_interstitial": {"eV": 21.6, "between_eV": [20.6, 22.6]}, "about": "Each is the middle of the two kicks that it lies between. The second needs an empty site: one that is left over when as many sites as possible are each given an atom of their own, within 0.8 of their shortest bond, or 0.65 for an atom of another element that has a nearer site. The second is usually sought up to three times the first, or 153 eV. The first also counts switched bonds and swapped atoms, if they cost over 0.5 eV. Either counts damage among any of the crystal's elements, and not only the struck one."}, "kicks_tried_in_r²SCAN": [{"kick_eV": 6.91, "outcome": "no damage: the crystal healed", "farthest_move_of_the_struck_atom_Å": 0.81, "most_kinetic_energy_of_another_atom_eV": 2.2, "fs": 95, "steps": 25, "drift_in_energy_as_percent_of_the_kick": -0.2}, {"kick_eV": 9.95, "outcome": "no damage: the crystal healed", "farthest_move_of_the_struck_atom_Å": 1.04, "most_kinetic_energy_of_another_atom_eV": 3.5, "fs": 125, "steps": 36, "drift_in_energy_as_percent_of_the_kick": -0.5}, {"kick_eV": 14.3, "outcome": "no damage: the crystal healed", "farthest_move_of_the_struck_atom_Å": 2.25, "most_kinetic_energy_of_another_atom_eV": 5.5, "fs": 311, "steps": 84, "drift_in_energy_as_percent_of_the_kick": 0.0}, {"kick_eV": 17.2, "outcome": "no damage: the crystal healed", "farthest_move_of_the_struck_atom_Å": 2.93, "most_kinetic_energy_of_another_atom_eV": 6.8, "fs": 494, "steps": 131, "drift_in_energy_as_percent_of_the_kick": -0.7}, {"kick_eV": 20.6, "outcome": "no damage: the crystal healed", "farthest_move_of_the_struck_atom_Å": 3.89, "most_kinetic_energy_of_another_atom_eV": 8.4, "fs": 493, "steps": 128, "drift_in_energy_as_percent_of_the_kick": -0.6}, {"kick_eV": 22.6, "outcome": "damage (empty sites: 1 S; atoms between sites or sharing one: 1 S)", "farthest_move_of_the_struck_atom_Å": 3.97, "most_kinetic_energy_of_another_atom_eV": 9.4, "stored_energy_eV": 6.01, "fs": 1157, "steps": 247, "drift_in_energy_as_percent_of_the_kick": -1.5}, {"kick_eV": 24.8, "outcome": "damage (empty sites: 1 S; atoms between sites or sharing one: 1 Mo and 1 S; atoms that are shifted, but keep their neighbours: 1 S)", "farthest_move_of_the_struck_atom_Å": 4.43, "most_kinetic_energy_of_another_atom_eV": 10.5, "stored_energy_eV": 11.13, "fs": 992, "steps": 217, "drift_in_energy_as_percent_of_the_kick": -1.6}], "course_of_the_weakest_damaging_kick_in_r²SCAN": {"kick_eV": 22.6, "columns": ["fs", "the struck atom's distance from its site, Å", "its kinetic energy, eV", "the cell's potential energy, eV"], "rows": [[6.38, 0.42, 20.04, 2.47], [10.0, 0.64, 16.28, 5.66], [14.11, 0.86, 11.06, 8.32], [20.18, 1.1, 6.24, 7.46], [30.93, 1.44, 4.65, 9.11], [45.97, 1.9, 4.73, 12.32], [69.69, 2.58, 3.1, 16.12], [100.7, 3.18, 1.22, 16.55], [154.67, 3.85, 0.54, 17.27], [228.66, 3.85, 0.64, 18.0], [339.07, 3.01, 0.28, 16.41], [513.51, 1.79, 0.74, 14.78], [766.52, 0.84, 0.29, 13.16], [1146.71, 0.16, 0.11, 9.71]], "highest_potential_energy": {"eV": 18.87, "as_percent_of_the_kick": 84, "fs": 207.4, "the_struck_atom's_distance_from_its_site_Å": 3.96}, "most_kinetic_energy_of_another_atom": {"element": "S", "eV": 9.38, "fs": 23.3}, "closest_approaches_Å": {"Mo–Mo": 2.46, "Mo–S": 1.78, "S–S": 1.74}, "error_of_the_PAW_files_for_two_free_atoms_that_close_as_percent_of_the_kick": {"Mo–S": -0.1, "S–S": -0.6}}, "what_it_leaves_in_r²SCAN": {"kick_eV": 22.6, "the_struck_atom_ends": "on its own site, 0.1 Å from its start", "empty_sites": [{"element": "S", "from_the_struck_atom's_site_Å": 2.4}], "atoms_out_of_place": 1, "those_atoms": [{"atom": "another S (number 94)", "moved_Å": 4.1, "nearest_site": "S", "from_that_site_Å": 1.38, "from_the_nearest_empty_site_or_its_periodic_image_Å": 4.1, "neighbours_Å": [["S", 1.87]]}], "atoms_that_took_a_like_atom's_site": 0, "stored_energy_eV": 6.01, "stored_as_percent_of_the_kick": 27}, "energies_by_method": {"about": "Single points in VASP, without spin, on the r²SCAN structures from the kick of 22.6 eV, each less the perfect cell's energy in the same method. They show how far the methods agree on the energies behind the threshold, and aren't thresholds themselves.", "potential_energy_of_its_highest_frame": {"r²SCAN": {"eV": 18.87}, "PBEsol": {"eV": 17.74, "percent_over_r²SCAN": -6.0}, "RPBE": {"eV": 18.19, "percent_over_r²SCAN": -3.6}, "HSE06": {"eV": 19.72, "percent_over_r²SCAN": 4.5}, "with_other_settings": {"r²SCAN on four k-points": {"eV": 18.85, "percent_over_r²SCAN": -0.1}, "r²SCAN at 500 eV, with the PAW files Mo_sv_GW, S_h": {"eV": 18.83, "percent_over_r²SCAN": -0.2}}, "the_methods_agree_on_its_sign": true}, "energy_stored_in_the_relaxed_damage": {"r²SCAN": {"eV": 6.01}, "PBEsol": {"eV": 5.55, "percent_over_r²SCAN": -7.6}, "RPBE": {"eV": 5.85, "percent_over_r²SCAN": -2.6}, "HSE06": {"eV": 6.06, "percent_over_r²SCAN": 0.9}, "with_other_settings": {"r²SCAN on four k-points": {"eV": 6.0, "percent_over_r²SCAN": -0.1}, "r²SCAN at 500 eV, with the PAW files Mo_sv_GW, S_h": {"eV": 6.0, "percent_over_r²SCAN": -0.1}}, "the_methods_agree_on_its_sign": true}, "spin": "In r²SCAN, a start from parallel moments on the atoms around the damage finds no lower state with spin."}, "projectiles_from_r²SCAN's_threshold_for_any_damage": {"about": "The least energy with which each could hand a free atom of this element 21.6 eV, in one head-on collision. These aren't a real ion's thresholds: it loses energy on its way in and pushes on several atoms at once, but in a compound can hand on more by way of another element's atom.", "ions_eV": {"H": 525.0, "He": 140.0, "B": 59.3, "F": 39.1, "Ar": 26.0, "As": 21.9, "Xe": 22.1}, "electron_keV": 596.0}, "structures": {"about": "Lengths are in Å, positions are Cartesian, and atoms are counted from 0.", "primitive_cell": {"symbols": ["Mo", "Mo", "S", "S", "S", "S"], "cell": [[3.1732, 0.0, 0.0], [-1.5866, 2.7481, 0.0], [0.0, 0.0, 12.4355]], "positions": [[0.0, 1.832, 3.1089], [1.5866, 0.916, 9.3266], [0.0, 1.832, 7.7709], [1.5866, 0.916, 4.6646], [1.5866, 0.916, 1.5531], [0.0, 1.832, 10.8823]]}, "struck_atom_of_the_primitive_cell": 0, "supercell_in_primitive_vectors": [[3, 2, -1], [2, 3, 1], [5, 0, 0]], "struck_atom_of_the_supercell": {"number": 0, "starts_at": [0.0, 1.832, 3.109]}, "supercell_after_the_kick_of_22.6_eV": {"symbols": ["Mo", "Mo", "S", "S", "S", "S", "Mo", "Mo", "S", "S", "S", "S", "Mo", "Mo", "S", "S", "S", "S", "Mo", "Mo", "S", "S", "S", "S", "Mo", "Mo", "S", "S", "S", "S", "Mo", "Mo", "S", "S", "S", "S", "Mo", "Mo", "S", "S", "S", "S", "Mo", "Mo", "S", "S", "S", "S", "Mo", "Mo", "S", "S", "S", "S", "Mo", "Mo", "S", "S", "S", "S", "Mo", "Mo", "S", "S", "S", "S", "Mo", "Mo", "S", "S", "S", "S", "Mo", "Mo", "S", "S", "S", "S", "Mo", "Mo", "S", "S", "S", "S", "Mo", "Mo", "S", "S", "S", "S", "Mo", "Mo", "S", "S", "S", "S", "Mo", "Mo", "S", "S", "S", "S", "Mo", "Mo", "S", "S", "S", "S", "Mo", "Mo", "S", "S", "S", "S", "Mo", "Mo", "S", "S", "S", "S", "Mo", "Mo", "S", "S", "S", "S", "Mo", "Mo", "S", "S", "S", "S", "Mo", "Mo", "S", "S", "S", "S", "Mo", "Mo", "S", "S", "S", "S", "Mo", "Mo", "S", "S", "S", "S"], "cell": [[6.3464, 5.4961, -12.4355], [1.5866, 8.2442, 12.4355], [15.8659, 0.0, 0.0]], "positions": [[0.0, 1.88, 3.22], [1.59, 0.92, 9.32], [0.03, 1.84, 7.76], [1.56, 0.89, 4.71], [1.54, 0.99, 1.61], [-0.02, 1.82, 10.86], [3.14, 1.84, 3.17], [4.76, 0.92, 9.26], [3.15, 1.84, 7.75], [4.75, 0.92, 4.69], [4.72, 0.92, 1.59], [3.2, 1.82, 10.86], [1.54, 4.53, 3.31], [3.17, 3.67, 9.32], [1.59, 4.59, 7.78], [3.19, 3.65, 4.76], [3.05, 3.67, 1.65], [1.59, 4.57, 10.89], [6.33, 1.83, 3.12], [7.87, 0.88, 9.08], [6.26, 1.86, 7.63], [7.93, 0.93, 4.67], [7.93, 0.9, 1.58], [6.4, 1.82, 10.75], [4.73, 4.57, 3.15], [6.35, 3.67, 9.22], [4.72, 4.61, 7.74], [6.35, 3.66, 4.67], [6.31, 3.66, 1.57], [4.8, 4.56, 10.84], [3.17, 7.31, 3.23], [4.76, 6.42, 9.32], [3.17, 7.32, 7.78], [4.79, 6.4, 4.71], [4.71, 6.41, 1.6], [3.18, 7.34, 10.89], [9.52, 1.83, 3.12], [11.17, 0.88, 9.08], [9.52, 1.83, 7.54], [11.1, 0.92, 4.68], [11.13, 0.92, 1.59], [9.52, 1.83, 10.4], [7.92, 4.58, 3.1], [9.52, 3.74, 9.07], [7.87, 4.65, 7.63], [9.5, 3.66, 4.66], [9.54, 3.66, 1.57], [7.98, 4.54, 10.74], [6.34, 7.32, 3.12], [7.93, 6.42, 9.26], [6.32, 7.35, 7.75], [7.93, 6.41, 4.66], [7.92, 6.41, 1.55], [6.37, 7.32, 10.86], [4.76, 10.07, 3.14], [6.35, 9.16, 9.32], [4.77, 10.05, 7.75], [6.36, 9.16, 4.67], [6.32, 9.15, 1.56], [4.76, 10.1, 10.86], [12.72, 1.84, 3.16], [14.29, 0.92, 9.27], [12.79, 1.85, 7.64], [14.3, 0.89, 4.71], [14.32, 1.0, 1.6], [12.64, 1.81, 10.75], [11.12, 4.58, 3.14], [12.69, 3.66, 9.23], [11.17, 4.65, 7.63], [12.66, 3.65, 4.75], [12.8, 3.67, 1.64], [11.06, 4.54, 10.75], [9.51, 7.32, 3.11], [11.12, 6.42, 9.27], [9.52, 7.36, 7.73], [11.06, 6.4, 4.71], [11.14, 6.41, 1.6], [9.52, 7.3, 10.84], [7.93, 10.07, 3.1], [9.52, 9.16, 9.32], [7.94, 10.08, 7.77], [9.5, 9.16, 4.67], [9.53, 9.16, 1.56], [7.93, 10.08, 10.88], [6.35, 12.83, 3.11], [7.94, 11.91, 9.32], [6.38, 12.81, 7.73], [7.93, 11.9, 4.66], [7.93, 11.92, 1.55], [6.32, 12.84, 10.84], [14.31, 4.53, 3.3], [15.87, 3.66, 9.32], [14.32, 4.6, 7.75], [15.86, 3.62, 4.83], [15.87, 7.38, -0.17], [14.24, 4.56, 10.85], [12.68, 7.31, 3.22], [14.28, 6.42, 9.32], [12.72, 7.35, 7.76], [14.24, 6.38, 4.84], [14.3, 6.31, 1.78], [12.68, 7.32, 10.86], [11.1, 10.07, 3.14], [12.69, 9.16, 9.32], [11.11, 10.08, 7.77], [12.64, 9.16, 4.75], [12.73, 9.13, 1.64], [11.11, 10.08, 10.88], [9.5, 12.83, 3.12], [11.11, 11.91, 9.32], [9.52, 12.82, 7.77], [11.08, 11.91, 4.68], [11.11, 11.91, 1.58], [9.52, 12.82, 10.88], [15.86, 7.29, 3.31], [17.46, 6.41, 9.35], [15.88, 7.32, 7.78], [17.48, 6.38, 4.84], [17.42, 6.31, 1.79], [15.86, 7.34, 10.89], [14.26, 10.08, 3.25], [15.87, 9.16, 9.32], [14.27, 10.05, 7.75], [15.86, 9.18, 4.82], [15.86, 9.17, 1.79], [14.29, 10.1, 10.86], [12.68, 12.83, 3.14], [14.28, 11.9, 9.26], [12.67, 12.81, 7.73], [14.26, 11.95, 4.73], [14.27, 11.88, 1.63], [12.72, 12.84, 10.83], [17.46, 10.08, 3.25], [19.04, 9.16, 9.32], [17.46, 10.03, 7.74], [19.08, 9.16, 4.75], [18.99, 9.13, 1.64], [17.46, 10.13, 10.84], [15.86, 12.82, 3.16], [17.46, 11.91, 9.22], [15.84, 12.74, 7.63], [17.46, 11.95, 4.73], [17.44, 11.88, 1.63], [15.88, 12.88, 10.74], [19.04, 12.82, 3.14], [20.63, 11.9, 9.26], [19.07, 12.74, 7.63], [20.65, 11.91, 4.67], [20.62, 11.9, 1.57], [19.03, 12.88, 10.75]]}}, "run_times": ["r²SCAN+rVV10 relaxation of the crystal's own cell in VASP (6 atoms): 153 s on 16 vCPUs (AMD EPYC).", "r²SCAN relaxation in VASP (150 atoms): 508 s on 32 vCPUs (AMD EPYC).", "a leg of a r²SCAN trajectory in VASP, 14 runs (150 atoms): 601 to 3,722 s each on 32 vCPUs (AMD EPYC).", "r²SCAN relaxation after a trajectory, in VASP, 2 runs (150 atoms): 683 to 1,322 s each on 32 vCPUs (Intel Xeon).", "single points in VASP (r²SCAN, PBEsol, RPBE), 3 runs (150 atoms): 241 to 458 s each on 32 vCPUs (AMD EPYC, Intel Xeon).", "single point in VASP (r²SCAN), 7 runs (150 atoms): 290 to 1,168 s each on 32 vCPUs (AMD EPYC, Intel Xeon).", "single points in VASP (r²SCAN, HSE06), 3 runs (150 atoms): 2,572 to 4,625 s each on 32 vCPUs (AMD EPYC).", "r²SCAN single point in VASP, with Bader's charges by critic2 (150 atoms): 210 s on 32 vCPUs (AMD EPYC)."]}